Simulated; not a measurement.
{"formula": "Na3Sc2PuSe6", "space_group": "C2/m", "property": "orbital make-up of the electronic states", "method": {"name": "r²SCAN, with Löwdin's projections of the states", "program": "our DFT code", "known_error": "In our tests on 61 crystals, our DFT code and VASP agreed within 0.05 eV on a centre and 1 point on a share nine times in ten, but another choice of orbitals often changes a share by 10 to 60% of itself, and typically moves a centre by 0.1 eV, or by 0.3 for an early metal's d and 0.7 for a metal's p."}, "notes": ["Our DFT code projects the states on free atoms' orbitals, made orthogonal by Löwdin's method, and our own script averages over energy, so counts and shares are approximate.", "A shell's centre is the mean energy of the middle 80% of its filled states, over all its element's atoms, and its marks are the means around their 10% and 90% points. Its count includes its share of the bonds, so a formally empty shell has one too.", "In reality the 5f states of Pu are much changed by spin–orbit coupling and by correlation, which are left out, so their figures are only a rough guide.", "The shares of the highest filled and the lowest empty state are means over any states that are degenerate with them. Those within 0.3 eV can differ, since a flatter band nearby can outweigh that state.", "The rest of the states lies in shells that aren't named, such as most elements' outer s, or in no orbital, as between the atoms. Most metals' empty p shells aren't projected on, so their neighbours' counts and shares take in part of that weight.", "The d shells of Sc and Pu are wide enough to take in part of the neighbours' states, so their weight in the filled states can be too high.", "These states are calculated without spin–orbit coupling, which would split Se 4p.", "The remaining notes are on the crystal's structure and ground state.", "A partly filled 5f shell has several states in r²SCAN, and a calculation can end in one that is up to 0.1 eV per atom above the lowest, with another gap and another ranking of the magnetic orders.", "r²SCAN puts the filled 5f levels of plutonium too high and the empty ones too low, so the real gap may be much wider than r²SCAN's.", "r²SCAN can choose the wrong magnetic order, or give one to a crystal that really has none."], "caution": "The crystal's structure or ground state is in some doubt; see the notes after the results.", "structure": {"cell": {"a": 6.977, "b": 12.16, "c": 7.271, "beta": 108.89}, "sites": [["Na", "2a", 0, 0, 0], ["Na", "4g", 0, 0.337, 0], ["Sc", "4h", 0, 0.1674, 0.5], ["Pu", "2d", 0, 0.5, 0.5], ["Se", "4i", 0.2242, 0, 0.724], ["Se", "8j", 0.2499, 0.3244, 0.7238]], "relaxed_in": "r²SCAN", "starting_structure": "a calculated one from the Alexandria database"}, "values": {"filled_shells": {"Sc 3d": {"electrons_per_atom": 1.6, "centre_eV": null, "lower_mark_eV": null, "upper_mark_eV": -1.7}, "Pu 6d": {"electrons_per_atom": 2.1, "centre_eV": null, "lower_mark_eV": null, "upper_mark_eV": -2.1}, "Pu 5f": {"electrons_per_atom": 5.3, "centre_eV": -0.61, "lower_mark_eV": -2.0, "upper_mark_eV": -0.1}, "Se 4p": {"electrons_per_atom": 4.8, "centre_eV": -2.61, "lower_mark_eV": -3.9, "upper_mark_eV": -1.5}}, "shares_within_0.3_eV_of_the_valence_band_top_percent": {"Pu 5f": 92, "Se 4p": 6, "Sc 3d": 1, "the rest": 1}, "shares_within_0.3_eV_of_the_conduction_band_bottom_percent": {"Pu 5f": 83, "Se 4p": 7, "Sc 3d": 7, "Pu 6d": 1, "the rest": 2}, "shares_of_the_highest_filled_state_percent": {"Pu 5f": 52, "Se 4p": 44, "Sc 3d": 3, "the rest": 1}, "shares_of_the_lowest_empty_state_percent": {"Pu 5f": 89, "Sc 3d": 6, "Se 4p": 3, "the rest": 2}, "other_spins_edge_below_the_valence_band_top_eV": 0.89, "other_spins_edge_above_the_conduction_band_bottom_eV": 0.37, "top_and_bottom_have_opposite_spins": false}, "ground_state": {"method": "r²SCAN", "program": "our DFT code", "energy_above_hull_meV_per_atom": 11, "magnetic_order": "ferromagnetic", "kind_of_order_is_decided_in_this_method": false}, "notes_on_the_results": {"notes": ["Part of Sc 3d lies far down, among the s bands, which pull its lower mark down to −8.1 eV, and can pull its centre too, which comes out at −2.80 eV, so neither is given as a value.", "Part of Pu 6d lies far down, among the s bands, which pull its lower mark down to −12.7 eV, and can pull its centre too, which comes out at −4.84 eV, so neither is given as a value.", "Energies are from the valence-band top, and states are counted down to −12 eV, or −17 for Sc 3d, Pu 6d and Se 4p. A shell may have gaps between its marks, so its centre is a mean and needn't be a level. Weight in a distant band can pull a mark far out, and the centre too.", "The remaining notes are on the crystal's structure and ground state.", "The ground state's moments on plutonium are the spins alone, without the orbital moments that spin–orbit coupling brings. The real moments on plutonium, and their order, may be quite different, or they may vanish.", "The magnetic order is undecided, since the lowest states are too close to rank with confidence.", "The gap depends on the order: in r²SCAN and on the same k-points, another state, with opposed spins and no net moment, has a gap that is 0.10 eV wider."]}, "run_times": {"this_property": ["Our DFT code, r²SCAN single point with density of states (12 atoms, 5×5×5 k-mesh, 800-point k-mesh for the density of states, spin-polarised): 2.4 min on 16 vCPUs (Intel Xeon)."]}}